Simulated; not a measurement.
{"material": "amorphous Ta₆₀Si₄₀ oxide", "family": "amorphous high-κ oxides", "design": {"base": "Ta", "second": "Si", "second_percent": 40, "third": null, "third_percent": 0, "fourth": null, "fourth_percent": 0, "nitrogen": 0}, "nominal_atomic_percent": {"O": 69.7, "Si": 12.12, "Ta": 18.18}, "method": "One cell of this glass, which learned potentials quenched from the melt and DFT then relaxed. One cell's values scatter about the glass's. Springs kept the hot anions from pairing. So fast a quench leaves more disorder than a real glass has, and the composition may really crystallise or unmix. VASP then calculated the cells in r²SCAN+rVV10 at one k-point, without spin. A cell counts as relaxed if no force is over 0.15 eV/Å. A learned potential proposes how the ions follow a strain or a field, and directions in which it slides are pinned. That can leave one cell's modulus a fifth too high. The moduli are Voigt's averages, an upper bound. Neighbours are counted within 1.32 times the cation's usual distance to its three nearest anions, and their means are over the cations. The mean bond length averages each kind of bond's median. The formation energy is from the elements' crystals and molecules, whose runs had their own cutoff and k-meshes, with no correction. The electrons' responses are plain r²SCAN's. The spectrum is of independent electrons on a finer mesh, with the empty bands raised by HSE06's shift. Tauc's line is fitted where α is 30,000 to 200,000 per cm, and no gap is given where it ends well below the cells' lowest transitions. The index is at 633 nm, from ε∞ in a finite field, with that spectrum's dispersion.", "check_against_measurements": {"summary": "Against measurements on dense films and bulk glasses of oxides and oxynitrides, this method's mean error, and its root-mean-square error in a change, were: density 1% low and 5% (45 cases); Young's modulus 18% low and 21% (29 cases); index 1% high and 3% (34 cases); dielectric constant κ 3% low and 37% (76 cases); Tauc gap 13% low and 23% (31 cases, and 1 with no value). Over amorphous materials of all sorts, they were 1% high and 2% for 50 bond lengths, and 1% high and 13% for 53 coordination numbers. No formation energy or thermal conductivity was compared.", "properties": {"density": {"bar": "met", "least_change_taken_as_resolved": "12%"}, "Young's modulus": {"bar": "missed, with an error in a change of 21% (23% among films), against a bar of 11% and 64% for predicting no change", "least_change_taken_as_resolved": "26%"}, "refractive index": {"bar": "missed, with an error in a change of 4.1% among films, against a bar of 3.5% and 19% for predicting no change", "least_change_taken_as_resolved": "7%"}, "dielectric constant κ": {"bar": "missed, with an error in a change of 37% (45% among films), against a bar of 15% and 90% for predicting no change", "least_change_taken_as_resolved": "57%"}, "Tauc gap": {"bar": "missed, with an error in a change of 23%, against a bar of 9% and 39% for predicting no change", "least_change_taken_as_resolved": "26%"}, "mean bond length": {"bar": "missed, with an error in a change of 2.7% among films, against a bar of 2% and 22% for predicting no change", "least_change_taken_as_resolved": "4%"}, "mean coordination number": {"bar": "missed, with an error in a change of 13% (15% among films), against a bar of 10% and 69% for predicting no change", "least_change_taken_as_resolved": "17%"}}}, "atoms_in_the_cell": {"O": 69, "Si": 12, "Ta": 18}, "density_g_per_cm3": 5.465, "youngs_modulus_gpa": 82.035, "mean_coordination": 4.8, "mean_bond_length_angstrom": 1.829, "formation_energy_ev_per_atom": -2.995, "bulk_modulus_gpa": 46.038, "shear_modulus_gpa": 34.095, "failures": [], "structure_from_the_learned_potential": {"cubic_cell_side_angstrom": 11.282, "positions_angstrom": {"O": [[0.394, 3.116, 11.033], [2.317, 6.492, 1.023], [1.1, 7.166, 7.765], [1.384, 0.233, 3.884], [4.972, 5.793, 3.536], [8.386, 0.827, 0.578], [9.633, 8.724, 8.217], [9.047, 1.753, 9.541], [8.487, 8.117, 10.963], [7.436, 0.671, 5.876], [10.254, 0.921, 4.804], [3.707, 8.821, 8.455], [6.437, 1.042, 10.042], [1.166, 4.704, 8.498], [1.812, 10.754, 8.615], [5.406, 3.415, 2.4], [10.709, 7.633, 5.839], [10.541, 9.762, 4.003], [6.471, 7.18, 1.628], [10.499, 0.47, 2.263], [3.074, 6.4, 5.817], [11.277, 6.583, 10.009], [1.206, 2.592, 5.099], [10.888, 9.483, 10.323], [7.364, 3.366, 5.398], [9.398, 3.255, 0.92], [4.644, 5.468, 0.652], [1.987, 5.014, 3.299], [9.549, 5.932, 0.758], [4.501, 2.132, 0.33], [7.205, 4.655, 0.52], [3.519, 3.39, 4.975], [5.74, 2.437, 7.242], [10.843, 5.638, 3.044], [9.46, 2.169, 6.984], [8.052, 10.123, 3.311], [7.602, 4.206, 7.853], [7.643, 5.105, 3.046], [4.887, 10.137, 6.219], [5.77, 0.831, 2.204], [9.821, 3.841, 4.505], [0.687, 0.623, 0.05], [7.897, 6.777, 8.188], [2.607, 4.31, 10.78], [3.332, 1.73, 2.738], [2.359, 8.816, 10.76], [5.104, 8.462, 10.607], [8.436, 6.116, 5.647], [3.41, 6.605, 9.901], [10.071, 5.734, 7.816], [0.281, 2.17, 8.58], [8.133, 1.642, 3.356], [5.503, 4.943, 6.342], [0.008, 7.864, 1.461], [2.745, 0.544, 6.234], [0.413, 2.904, 2.494], [4.766, 1.183, 4.847], [4.638, 0.275, 8.186], [10.363, 11.209, 8.253], [0.695, 5.397, 5.551], [8.416, 8.935, 5.607], [1.578, 7.712, 3.884], [3.137, 2.26, 9.194], [6.774, 10.02, 1.065], [8.983, 4.737, 9.905], [9.034, 7.61, 3.446], [3.391, 11.148, 10.72], [2.114, 9.073, 6.152], [8.382, 10.514, 9.77]], "Si": [[3.634, 8.198, 9.918], [8.776, 4.578, 0.226], [8.55, 5.327, 8.474], [3.228, 5.687, 11.221], [4.691, 2.036, 1.934], [9.051, 9.112, 4.084], [9.804, 9.999, 9.155], [7.994, 0.746, 10.268], [6.543, 3.746, 6.729], [11.067, 0.014, 3.735], [10.118, 1.539, 8.305], [0.273, 6.026, 8.502]], "Ta": [[5.97, 5.157, 1.936], [9.056, 5.735, 3.946], [10.269, 7.509, 11.272], [4.149, 5.097, 5.05], [1.537, 10.511, 10.386], [3.241, 10.192, 7.175], [10.882, 2.04, 1.139], [0.502, 4.075, 4.253], [6.703, 8.4, 0.319], [1.542, 3.226, 9.585], [2.727, 1.501, 4.589], [5.615, 0.674, 6.367], [8.736, 2.017, 5.204], [9.07, 7.612, 6.776], [7.548, 0.302, 2.214], [1.363, 7.343, 5.869], [1.186, 6.58, 2.52], [4.469, 1.146, 9.95]]}}, "structure_relaxed_by_dft": {"cubic_cell_side_angstrom": 11.26, "positions_angstrom": {"O": [[0.326, 3.02, 11.012], [2.229, 6.569, 0.965], [1.083, 7.109, 7.73], [1.346, 0.252, 3.775], [5.036, 5.77, 3.636], [8.563, 0.9, 0.52], [9.636, 8.644, 8.214], [9.123, 1.756, 9.465], [8.445, 8.078, 10.885], [7.458, 0.695, 5.893], [10.225, 0.941, 4.797], [3.721, 8.74, 8.372], [6.505, 1.054, 9.995], [1.105, 4.649, 8.511], [1.81, 10.685, 8.567], [5.449, 3.426, 2.386], [10.624, 7.492, 5.793], [10.518, 9.726, 4.083], [6.43, 7.225, 1.669], [10.27, 0.345, 2.273], [3.059, 6.369, 5.811], [11.258, 6.573, 9.997], [1.211, 2.569, 5.017], [10.888, 9.459, 10.263], [7.284, 3.356, 5.474], [9.306, 3.319, 0.93], [4.546, 5.491, 0.754], [1.857, 4.918, 3.088], [9.547, 5.986, 0.771], [4.585, 2.129, 0.312], [7.151, 4.799, 0.477], [3.503, 3.407, 4.913], [5.713, 2.362, 7.367], [10.744, 5.656, 3.054], [9.532, 2.244, 6.951], [8.028, 10.177, 3.426], [7.58, 4.131, 7.947], [7.646, 5.093, 3.01], [4.877, 10.103, 6.168], [5.943, 0.863, 2.156], [9.752, 3.862, 4.542], [0.594, 0.553, 0.066], [7.851, 6.727, 8.223], [2.521, 4.322, 10.827], [3.434, 1.656, 2.707], [2.428, 8.833, 10.715], [5.133, 8.497, 10.564], [8.277, 6.096, 5.668], [3.45, 6.579, 9.888], [10.024, 5.699, 7.795], [0.392, 2.073, 8.543], [8.161, 1.763, 3.341], [5.44, 4.884, 6.537], [11.211, 7.939, 1.478], [2.713, 0.493, 6.147], [0.198, 2.772, 2.493], [4.786, 1.229, 4.88], [4.596, 0.21, 8.17], [10.348, 11.155, 8.127], [0.729, 5.338, 5.476], [8.382, 8.93, 5.678], [1.574, 7.642, 3.858], [3.213, 2.371, 9.15], [6.973, 10.05, 1.05], [9.02, 4.74, 9.919], [8.932, 7.632, 3.48], [3.373, 11.248, 10.656], [2.07, 9.017, 6.118], [8.416, 10.506, 9.717]], "Si": [[3.682, 8.176, 9.862], [8.737, 4.657, 0.252], [8.526, 5.285, 8.502], [3.172, 5.705, 11.224], [4.801, 2.015, 1.917], [9.009, 9.113, 4.159], [9.822, 9.965, 9.081], [8.065, 0.769, 10.206], [6.501, 3.683, 6.841], [11.001, 0.001, 3.728], [10.182, 1.518, 8.225], [0.245, 5.995, 8.497]], "Ta": [[5.948, 5.203, 1.96], [8.996, 5.755, 3.983], [10.251, 7.561, 11.222], [4.201, 5.074, 5.14], [1.582, 10.504, 10.363], [3.213, 10.132, 7.125], [10.668, 1.955, 1.072], [0.465, 4.031, 4.156], [6.712, 8.422, 0.337], [1.54, 3.198, 9.606], [2.732, 1.486, 4.525], [5.632, 0.639, 6.373], [8.733, 2.082, 5.198], [9.002, 7.54, 6.792], [7.737, 0.336, 2.218], [1.323, 7.27, 5.827], [1.097, 6.583, 2.463], [4.528, 1.222, 9.869]]}}, "run_times": ["melt and quench on the learned potential PET-MAD-S 1.6 (with VASP's single points, to correct its pressure), 6 runs (99 atoms): 3,729 to 8,438 s each on 4 vCPUs (AMD EPYC, Intel Xeon).", "r²SCAN+rVV10 relaxation in VASP, 6 runs (99 atoms): 562 to 2,237 s each on 16 vCPUs (AMD EPYC, Intel Xeon).", "r²SCAN response to a field in VASP, 4 runs (99 atoms): 1,339 to 2,831 s each on 16 vCPUs (AMD EPYC, Intel Xeon).", "r²SCAN+rVV10 force constants in VASP, 4 runs (99 atoms): 533 to 773 s each on 16 vCPUs (AMD EPYC, Intel Xeon).", "r²SCAN+rVV10 elastic constants in VASP, 6 runs (99 atoms): 892 to 1,198 s each on 16 vCPUs (AMD EPYC, Intel Xeon).", "HSE06 levels in VASP, 4 runs (99 atoms): 165 to 255 s each on 16 vCPUs (AMD EPYC).", "r²SCAN optical spectrum in VASP, 4 runs (99 atoms): 535 to 929 s each on 16 vCPUs (AMD EPYC, Intel Xeon).", "r²SCAN response to a field in VASP (again, by damped steps, as the Born charges had missed their sum rule), 3 runs (99 atoms): 1,519 to 4,084 s each on 16 vCPUs (AMD EPYC, Intel Xeon)."]}